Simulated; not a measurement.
{"formula": "Pr2O3", "space_group": "P-3m1", "property": "Seebeck coefficient against doping and temperature", "of": {"carriers": "holes"}, "method": {"name": "Boltzmann equation at a constant relaxation time, on r²SCAN's bands with spin–orbit coupling", "program": "VASP 6.6.1 and BoltzTraP2 26.3.1", "known_error": "In our only tests with gaps over 1 eV in r²SCAN, on three oxides and TiCoSb, whose gaps reach 2.2 eV, it fell short of all 14 measured coefficients, typically by a third."}, "notes": ["The bands are VASP's, with its own PAW files, since our DFT code can't give spin–orbit coupling with the PAW files that we made to hold 4f in the core. So their gap without the coupling can differ from the ground state's.", "BoltzTraP2 interpolated the bands from 193 k-points that symmetry leaves distinct, and misses further points near the edges by about 1 meV.", "Each mass is that of one parabolic band with as many holes and the same conductivity or Seebeck coefficient.", "The values without an axis are for grains of all orientations side by side.", "While one sign of carrier conducts, the coefficient depends on how the relaxation time changes with energy, and not on its length. The second set of values has scattering in proportion to the density of states, which in doped crystals missed measurements by more, nearly always falling short, and sometimes had the wrong sign.", "Doping only moves the Fermi level in the static crystal's bands, which is crude at 10²¹ per cm³. Phonon drag and polarons are left out, and whether the crystal can be so doped or so heated isn't calculated.", "The remaining notes are on the crystal's structure and ground state.", "Pr is calculated as trivalent, with its 4f electrons held in the core, so their moment and levels are left out. Its PAW file is pslibrary's, regenerated with an added f projector that was set by agreement with VASP.", "Pr's filled 4f level can really lie above the anions' bands, and narrow the gap greatly.", "The gap in r²SCAN is usually too narrow, unless a real 4f level lies inside it."], "caution": "Some of these results are doubtful; see the notes after them.", "values": {"net_doping_per_cm3": [1e+18, 1e+19, 1e+20, 1e+21], "seebeck_coefficient_microvolt_per_K": {"300 K": [721, 524, 339, 190], "600 K": [862, 663, 466, 275], "900 K": [907, 709, 510, 314]}, "seebeck_coefficient_with_scattering_by_density_of_states_microvolt_per_K": {"300 K": [537, 341, 157, 40], "600 K": [717, 519, 324, 154], "900 K": [811, 613, 416, 230]}, "seebeck_coefficient_by_axis_microvolt_per_K": {"a": {"300 K": [736, 539, 352, 188], "600 K": [861, 663, 465, 273], "900 K": [909, 711, 513, 316]}, "c": {"300 K": [706, 510, 327, 191], "600 K": [862, 664, 467, 277], "900 K": [905, 706, 508, 312]}}, "conductivity_over_relaxation_time_1e18_per_ohm_m_s": {"300 K": [0.012, 0.12, 1.1, 9.6], "600 K": [0.0077, 0.077, 0.77, 7.3], "900 K": [0.0063, 0.063, 0.63, 6.2]}, "conductivity_over_relaxation_time_by_axis_1e18_per_ohm_m_s": {"a": {"300 K": [0.0087, 0.086, 0.84, 7.5], "600 K": [0.0058, 0.058, 0.58, 5.5], "900 K": [0.0048, 0.048, 0.48, 4.6]}, "c": {"300 K": [0.019, 0.19, 1.7, 14], "600 K": [0.012, 0.12, 1.1, 11], "900 K": [0.0095, 0.095, 0.95, 9.2]}}, "fermi_level_below_the_valence_band_top_eV": {"300 K": [-0.13, -0.07, -0.01, 0.07], "600 K": [-0.36, -0.24, -0.12, 0.0], "900 K": [-0.61, -0.43, -0.25, -0.07]}, "conductivity_mass_in_electron_masses": {"300 K": [2.3, 2.4, 2.5, 2.9], "600 K": [3.6, 3.7, 3.7, 3.9], "900 K": [4.4, 4.4, 4.5, 4.6]}, "seebeck_mass_in_electron_masses": {"300 K": [5.8, 5.9, 6.5, 8.8], "600 K": [8.6, 8.7, 8.7, 9.0], "900 K": [8.2, 8.2, 8.2, 8.2]}, "highest_power_factor_over_relaxation_time_1e10_W_per_m_K2_s": {"300 K": 34, "600 K": 55, "900 K": 61}, "doping_at_that_power_factor_per_cm3": {"300 K": 1e+21, "600 K": 1e+21, "900 K": 1e+21}, "seebeck_coefficient_at_that_power_factor_microvolt_per_K": {"300 K": 190, "600 K": 275, "900 K": 314}, "gap_of_these_bands_eV": 4.17}, "structure": {"cell": {"a": 3.895, "c": 6.086}, "sites": [["Pr", "2d", "1/3", "2/3", 0.2476], ["O", "1a", 0, 0, 0], ["O", "2d", "1/3", "2/3", 0.6453]], "relaxed_in": "r²SCAN", "starting_structure": "a calculated one from the Materials Project"}, "ground_state": {"method": "r²SCAN", "program": "our DFT code", "energy_above_hull_meV_per_atom": 0, "magnetic_order_without_4f_moments": "none"}, "notes_on_the_results": {"notes": ["The bands have a gap of 4.17 eV, against a gap of 4.18 eV without spin–orbit coupling. The 4f electrons of Pr are held in the core. That leaves out their moments, which would scatter the carriers, and their levels, which may lie in the gap and trap them.", "Within 0.3 eV of their top, the valence bands have maxima at Γ (one valley), at L (3 valleys, 0.10 eV lower), at a point near k = (0.17, 0.17, 0.5) (one valley, 0.20 eV lower) and at a point near k = (0.09, 0, 0.25) (6 valleys, 0.26 eV lower). Here k is in the reciprocal axes of the conventional cell. Valleys with a barrier of under 15 meV between them count as one.", "The highest power factor is sought among the dopings of 10¹⁷ to 10²¹ per cm³ that give the coefficient the carriers' own sign, and leave the Fermi level within 0.5 eV of the gap. At 300, 600 and 900 K it is still rising at one of those limits."]}, "run_times": {"this_property": ["VASP, r²SCAN single point, 2 runs (5 atoms): 22 s (75 k-points, light settings) and 54 s (288 k-points) on 4 vCPUs (AMD EPYC).", "VASP, r²SCAN single point with band energies (5 atoms, 144 k-points, bands at 108 k-points): 83 s on 4 vCPUs (AMD EPYC).", "VASP, r²SCAN+SOC single point with band energies, 2 runs (5 atoms, 144 k-points): 3.0 min (bands at 69 k-points) and 3.8 min (bands at 164 k-points) on 16 vCPUs (AMD EPYC).", "BoltzTraP2, band interpolation and Boltzmann transport (5 atoms, 8 bands, 193 irreducible k-points): 5 s on 4 vCPUs (Intel Xeon).", "BoltzTraP2, band interpolation and search for valleys (5 atoms, 8 bands, 193 irreducible k-points): 2 s on 4 vCPUs (Intel Xeon).", "Together these used 2.0 vCPU-hours."]}}